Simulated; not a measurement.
{"fragment": "CH2NH2", "formula": "CH4N", "face": "CoSi₂(111)", "about": "Part of a network of reactions for the thermal atomic layer deposition of CoSi2 on itself. The slab was cut from the crystal at rev-vdW-DF2's lattice (a = 5.349 Å), and is 10.7 Å thick, with its lowest 50% of atoms held and Si outermost. In rev-vdW-DF2 it had the lowest surface energy of 18 endings of 9 low-index faces that aren't polar, each in its smallest cell, at chemical potentials midway between those of the film's equilibria with its two neighbouring solids. In rev-vdW-DF2's tests of this slab with Cl, CO and an adatom, a finer k-mesh than the energies' moved an energy of adsorption by up to 0.02 eV (1.6%), a wider cell (where the site was the same) by 0.01 eV (1.2%), and more held layers by 0.09 eV (7.5%), where the percentages are of those energies' mean size.", "method": "Plane-wave PAW DFT. rev-vdW-DF2 made the structures and vibrations, from starts that learned potentials proposed, and r²SCAN+rVV10, optB88-vdW and RPBE are single points on those structures. optB88-vdW is close kin to rev-vdW-DF2, so their agreement shows little, and RPBE has no dispersion, so it binds large fragments too weakly. A star marks what is adsorbed. Each fragment is alone in its cell on a clean face, where a film that grows is crowded and rough. Energies are electronic, with no zero-point energy unless they say so. The slab is Co36Si72, with its lowest 54 atoms held, in a cell of 1.12 nm² by 27.5 Å, with a dipole correction. Its k-mesh is 2×2 shifted for structures and 3×3 shifted for energies, which are extrapolated from a Gaussian smearing of 0.2 eV. Each energy had a search for lower electronic states. rev-vdW-DF2's also tested for a magnet, and the other methods have spin only where it found one. Free molecules and solids were relaxed in rev-vdW-DF2 too, in cells and meshes of their own, and each method has one cutoff for them and the slab. Atoms count as bonded within 1.22 times the sum of their covalent radii plus 0.1 Å, and hollows of different stacking aren't told apart. Wavenumbers are with the slab held still, so by the reduced mass the stretch of a bond to one of its atoms is too low, by up to about half where that atom is much the lighter.", "search": "The learned potential PET-MAD relaxed 40 starts, which were made by docking it at random sites. It then tried 16 changes to the lowest. Another learned potential relaxed 96 more starts. DFT relaxed 4 of the proposed structures.", "known_errors": ["Against 9 binding energies of H, O and small molecules on Ru, Rh and Ir, derived from measurements, the mean absolute error was 0.33 eV (29% of the mean size) in rev-vdW-DF2, 0.49 (43%) in r²SCAN+rVV10, 0.33 (29%) in optB88-vdW and 0.29 (25%) in RPBE. In rev-vdW-DF2, all of them were too strong. RPBE's error is mostly that of NH₃ and two alkanes, which it binds too weakly or not at all. In rev-vdW-DF2, 7 differences between them of over 0.2 eV (0.61 on average) were 25% off, and 100% had the right sign. So rev-vdW-DF2 missed our pass mark (0.2 eV and 25%, with differences under 50% off and 85% right in sign). Trends between faces are barely tested. No measured case had a halogen, a precursor or a large ligand, or was on Mo or a compound.", "A random 75 early fragments were searched again, about three times as hard and from another seed. In rev-vdW-DF2 that found a state over 0.1 eV lower (3% of a mean formation energy) in 6 of them, by at most 0.8 eV. The larger ones among them had had about 50 to 65 starts on PET-MAD, where later ones have 112."], "formation_energy_eV": {"reaction": "CH4(g) + NH3(g) → CH2NH2* + 1.5 H2(g)", "rev-vdW-DF2": 0.79, "r²SCAN+rVV10": 0.66, "optB88-vdW": 0.82, "RPBE": 1.58, "range": "0.92 eV, 96% of their mean size (0.16 eV without RPBE)", "signs": "agree"}, "in_rev-vdW-DF2": {"bonded": "C to 1 Si; N to 1 Co", "bonds_to_the_slab_Å": {"C1–Si(s)": [1.92], "N4–Co(s)": [2.1]}, "own_bonds_Å": {"C1–H2": 1.1, "C1–H3": 1.1, "C1–N4": 1.49, "N4–H5": 1.03, "N4–H6": 1.03}, "bader_charge_e": -0.5, "bader_charges_e": {"C1": -0.32, "H2": 0.04, "H3": 0.03, "N4": -0.98, "H5": 0.37, "H6": 0.37}, "work_function_eV": {"clean": 5.15, "with_it": 4.32}, "d_band_centre_of_the_bonded_atoms_when_clean_eV": -1.26, "largest_move_of_a_slab_atom_Å": 0.27, "poses_and_their_eV_above_it_on_the_structures_mesh": [["C to 1 Si; N to 1 Co", 0.0], ["C to 1 Co; N to 1 Si", 0.02], ["C to 1 Si", 0.07], ["C to 1 Si", 0.22]], "structure_Å": "C1 0.00 0.00 1.82; H2 -1.07 -0.09 2.03; H3 0.49 0.57 2.63; N4 0.57 -1.37 1.63; H5 0.15 -2.07 2.25; H6 1.58 -1.35 1.84; Si(s) 0.21 0.62 0.01; Co(s) 0.30 -1.77 -0.41"}, "run_times": ["a search for a fragment's poses with the learned potential PET-MAD (114 atoms): 179 s on 16 vCPUs (AMD EPYC).", "relaxations with a learned potential, and not DFT (114 atoms): 13 s on one shared H100.", "rev-vdW-DF2 relaxation of a slab, 5 runs (108 to 114 atoms): 32 to 149 s each on 16 vCPUs (AMD EPYC).", "rev-vdW-DF2 single point on a slab, with a search for lower electronic states, 4 runs (108 to 114 atoms): 19 to 481 s each on 16 vCPUs (AMD EPYC).", "r²SCAN+rVV10 single point on a slab, with a search for lower electronic states, 2 runs (108 to 114 atoms): 115 to 213 s each on 16 vCPUs (AMD EPYC).", "optB88-vdW single point on a slab, with a search for lower electronic states, 2 runs (108 to 114 atoms): 45 to 93 s each on 16 vCPUs (AMD EPYC).", "RPBE single point on a slab, with a search for lower electronic states, 2 runs (108 to 114 atoms): 34 to 58 s each on 16 vCPUs (AMD EPYC).", "rev-vdW-DF2 force constants of an adsorbate by finite differences in the DFT code (114 atoms): 763 s on 16 vCPUs (AMD EPYC)."]}